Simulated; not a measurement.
{"formula": "NaRhF4", "space_group": "P2_1/c", "property": "spin–orbit splittings at the band edges", "method": {"name": "r²SCAN with spin–orbit coupling", "program": "dft", "known_error": "In our tests on 11 semiconductors with no atom heavier than tellurium, r²SCAN's split-off energies were typically 5% under the measured ones (in Carrier and Wei, arXiv:cond-mat/0403409), while its gaps are usually too narrow, and its spin splittings have had only one test against measurement (Sakano et al., arXiv:1205.3005)."}, "notes": ["The bands, and so the gap, were made self-consistent with spin–orbit coupling, with no atom moved.", "The crystal has an inversion, which with time reversal keeps every level twofold, so no band's spins are split.", "Coordinates of k are in the reciprocal axes of the conventional cell.", "The remaining notes are on the crystal's structure and ground state.", "In our tests on compounds of Rh, Ir, Pd, Pt or Au with oxygen or a halogen, the gap in r²SCAN was typically 30 to 50% narrower than HSE06's, which may itself be too wide."], "values": {"r²SCAN_gap_without_the_coupling_eV": 1.41, "r²SCAN_gap_with_the_coupling_eV": 1.35, "valence_top_at": "zone-boundary point k = (0.5, 0, 0)", "conduction_bottom_at": "Γ", "valence_spin_splitting_meV": 0, "valence_spin_splitting_coefficient_α_eV_Å": 0, "conduction_spin_splitting_meV": 0, "conduction_spin_splitting_coefficient_α_eV_Å": 0}, "structure": {"cell": {"a": 5.678, "b": 4.966, "c": 5.255, "beta": 97.45}, "sites": [["Na", "2a", 0, 0, 0], ["Rh", "2d", 0.5, 0, 0.5], ["F", "4e", 0.1833, 0.1393, 0.3772], ["F", "4e", 0.3776, 0.6728, 0.3008]], "relaxed_in": "r²SCAN", "starting_structure": "a calculated one from the Open Quantum Materials Database"}, "ground_state": {"method": "r²SCAN", "program": "dft", "energy_above_hull_meV_per_atom": 12, "magnetic_order": "none"}, "notes_on_the_results": {"notes": ["Without the coupling, neither edge is a threefold level that lies clear of the other bands, so no split-off energy is given.", "The remaining notes are on the crystal's structure and ground state.", "The crystal lies 12 meV per atom above another structure of this formula, one built by analogy with a form of NaSbF₄, in space group P2_1/c too but with its atoms arranged differently."]}, "run_times": {"this_property": ["r²SCAN+SOC single point with band energies (12 atoms, 60 k-points, with a search for the band edges over many further k-points): 9 s on 16 vCPUs (Intel Xeon)."]}}